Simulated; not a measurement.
{"formula": "Hf5ZnBi3", "space_group": "P6_3/mcm", "property": "relaxed structure and formation energy", "method": {"name": "r²SCAN", "program": "dft", "known_error": "On compounds other than oxides and halides in our tests, it missed measured formation enthalpies by 0.06 eV per atom and volumes by 1.6% on average. Its competing phases and elements may have used any of our builds. Put on one zero, their energies agreed within 0.13 meV per atom in nine of ten, but about one magnetic run in fifty ended in another state."}, "notes": ["A learned potential took the relaxation's first steps, and DFT finished it. No distortion of lower symmetry was looked for, except any that an order of spins or orbitals brings, so the crystal may be unstable against one.", "The values with spin–orbit coupling rest on a further run, with no atom moved. All the others leave it out. In our tests on four compounds of Pb, formation energies lay 0.12 eV per atom below measured enthalpies on average without the coupling, and 0.03 below with it.", "The hull is built from a list of measured and predicted phases of these elements, in the same method. Most of those were relaxed by a learned potential and then loosely by DFT, which in a few left the potential's cell as it was.", "In our tests the cohesive energies of 22 transition metals missed by 0.4 eV per atom on average, and a compound carries its elements' errors in proportion.", "Without spin–orbit coupling, which lowers free atoms of Tl, Pb, Bi and Po, the cohesive energy is too high.", "The states at the Fermi level are averaged over about 0.1 eV.", "A label such as Hf1 counts that element's sites, in the structure's order.", "The formation energy is relative to hcp Hf, hcp Zn and rhombohedral Bi.", "Our list of phases has no other structure of this formula, so none was compared."], "structure": {"cell": {"a": 8.75, "c": 5.833}, "sites": [["Hf", "4d", "1/3", "2/3", 0], ["Hf", "6g", 0.2636, 0, 0.25], ["Zn", "2b", 0, 0, 0], ["Bi", "6g", 0.6132, 0, 0.25]], "relaxed_in": "r²SCAN", "before_relaxation": {"source": "a calculated one from the Open Quantum Materials Database", "space_group": "P6_3/mcm", "cell": {"a": 8.797, "c": 5.863}, "sites": [["Hf", "4d", "1/3", "2/3", 0], ["Hf", "6g", 0.2655, 0, 0.25], ["Zn", "2b", 0, 0, 0], ["Bi", "6g", 0.6141, 0, 0.25]]}}, "values": {"formation_energy_eV_per_atom": -0.237, "energy_above_hull_meV_per_atom": 13, "cohesive_energy_eV_per_atom": 4.7, "band_gap_eV": 0.0, "states_at_fermi_level_per_eV_per_atom": 0.39, "unenhanced_sommerfeld_coefficient_mJ_per_K2_per_mol_of_atoms": 0.91, "density_g_per_cm3": 13.61, "volume_Å3_per_atom": 21.48, "magnetic_order": "none", "formation_energy_with_spin_orbit_eV_per_atom": -0.207, "band_gap_with_spin_orbit_eV": 0.0, "states_at_fermi_level_with_spin_orbit_per_eV_per_atom": 0.44, "dimensions_of_bonding": 3, "is_polar": false, "nearest_neighbours_Å": {"Hf–Zn": 2.73, "Hf–Hf": 2.92, "Hf–Bi": 2.99}, "neighbours": {"Hf1": "8 Hf (2 at 2.92 and 6 at 3.58 Å) and 6 Bi at 3.08 Å", "Hf2": "2 Zn at 2.73 Å, 5 Bi (2 at 2.99, 1 at 3.06 and 2 at 3.11 Å) and 8 Hf (4 at 3.58 and 4 at 3.72 Å)", "Zn": "6 Hf at 2.73 Å and 2 Zn at 2.92 Å", "Bi": "9 Hf at 2.99 to 3.11 Å and 2 Bi at 3.53 Å"}, "shortest_distances_of_other_pairs_Å": {"Zn–Bi": 3.69}, "lowest_mixture_of_other_formulas": [{"formula": "HfBi", "space_group": "Cmcm", "share_of_atoms": 0.476, "formation_energy_eV_per_atom": -0.25, "structure_is_from": "the Materials Project"}, {"formula": "Hf6ZnBi2", "space_group": "P-62m", "share_of_atoms": 0.429, "formation_energy_eV_per_atom": -0.242, "structure_is_from": "Alexandria"}, {"formula": "HfZn2", "space_group": "Fd-3m", "share_of_atoms": 0.095, "formation_energy_eV_per_atom": -0.288, "structure_is_from": "the Materials Project"}], "energy_above_that_mixture_meV_per_atom": 13}, "notes_on_the_results": {"notes": ["The relaxed crystal is itself among the listed phases, one built by analogy with a form of Hf₅ZnSb₃.", "No lower state came from starting with parallel spins."]}, "run_times": {"relaxation_and_ground_state": ["The learned potential PET-MAD, first guess at the structure, which DFT may not use (18 atoms): 10 s on 4 vCPUs (Intel Xeon).", "r²SCAN single point, 4 runs (18 atoms): from 25 s (36 k-points, spin-polarised) to 74 s (96 k-points, spin-polarised, light settings) on 4 vCPUs (Intel Xeon), summing to 3.2 min.", "r²SCAN single point (18 atoms, 324 k-points): 20 s on 16 vCPUs (Intel Xeon).", "r²SCAN relaxation (18 atoms, 175 k-points, 5 steps): 23 s on 16 vCPUs (Intel Xeon).", "r²SCAN single point with band energies (18 atoms, 175 k-points, bands at 78 k-points): 12 s on 16 vCPUs (AMD EPYC).", "r²SCAN single point with density of states (18 atoms, 80 k-points, 640-point k-mesh for the density of states): 26 s on 16 vCPUs (Intel Xeon).", "r²SCAN+SOC single point with density of states (18 atoms, 80 k-points, 640-point k-mesh for the density of states): 1.9 min on 16 vCPUs (Intel Xeon).", "Together these used 66 vCPU-minutes."]}}